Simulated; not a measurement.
{"formula": "CeTe", "space_group": "Pm-3m", "property": "optical response and colour of a metal", "method": {"name": "r²SCAN+rVV10", "program": "dft", "known_error": "In our tests on 21 metals, its reflectance near 633 nm missed the measured one by 4 percentage points in the median, but by 19 to 28 in copper, TiN and AuAl₂, and in an earlier test by 38 in VN."}, "notes": ["The spectrum is that of independent particles, without local fields or spin–orbit coupling. The free electrons' damping isn't calculated, but taken as 0.1 eV. The transitions between bands are smeared by 0.1 eV, and their lifetimes, which would smooth peaks and dips, are left out.", "A reflectance is a flat surface's at normal incidence, and the colour is that of its mirror reflection in daylight. They and ε are means over polarisations. The film is free-standing and has that mean ε, and the sunlight is AM1.5G. The sphere is far smaller than the wavelength, and a value for a range is a mean over photon energy. The dip is the lowest clear local minimum from 390 to 750 nm, and its place is only rough.", "These are the figures of the magnetic order that is given, and can change much with that order. The plasma energy and colour can be far off if the moments are false. Correlation, which makes the electrons of a narrow f band heavier, is left out, so the real plasma energies are probably lower. Its magnetic order, with its orbitals, has less symmetry than the structure, and so adds to any difference between polarisations. Domains, or warmth, would average that part out. r²SCAN+rVV10 misplaces the f levels of Ce, so the transitions from or to them are unreliable.", "The lowest plasmon is taken as the first energy at which ε₁ rises through zero with an ε₂ under 2, or under 5 if that zero is sharp. The strongest peak of energy loss can lie far higher. Over 8 eV ε₁ often grazes zero, so the plasmon can be many eV wide, and another zero could have counted. Its energy hasn't been tested against measurement.", "The remaining notes are on the crystal's structure and ground state.", "r²SCAN leaves the 4f electron of trivalent Ce at the Fermi level, which can make an insulator a metal. A partly filled 4f shell has several states in r²SCAN, and a calculation can end in one that is up to 0.1 eV per atom above the lowest.", "r²SCAN+rVV10 can give a metal moments that are too large, or that the real one lacks, and can choose the wrong order."], "caution": "The crystal's structure or ground state is in some doubt; see the notes after the results.", "structure": {"cell": {"a": 3.893}, "sites": [["Ce", "1a", 0, 0, 0], ["Te", "1b", 0.5, 0.5, 0.5]], "relaxed_in": "r²SCAN+rVV10", "starting_structure": "a calculated one from the Open Quantum Materials Database"}, "values": {"unscreened_plasma_energy_of_free_electrons_eV": 2.55, "lowest_plasmon_eV": 14.81, "interband_onset_eV": null, "reflectance_percent": {"450 nm": 32, "550 nm": 29, "633 nm": 25, "650 nm": 24}, "permittivity_at_633_nm": {"ε1": 6.7, "ε2": 4.5}, "dip_in_reflectance": {"wavelength_nm": 670, "reflectance_percent": 24}, "interband_ε2": {"0.5 eV": 24, "0.75 eV": 20, "1 eV": 11, "1.25 eV": 9.5, "1.5 eV": 7.1, "2 eV": 4.4, "3 eV": 6.4, "5 eV": 13}, "colour_CIELAB": {"L*": 60, "a*": -3, "b*": -5, "C*": 6}, "sunlight_absorbed_by_an_opaque_piece_percent": 65, "daylight_through_a_10_nm_film_percent": 55, "width_of_hyperbolic_range_eV": null, "absorption_of_a_small_sphere_in_water_um2_per_um3": {"400 to 700 nm": 9.0, "700 to 1350 nm": 10}, "mean_interband_ε2_from_800_to_2500_nm": 14}, "ground_state": {"method": "r²SCAN+rVV10", "program": "dft", "energy_above_hull_meV_per_atom": 94, "magnetic_order": "ferromagnetic", "kind_of_order_is_decided_in_this_method": false}, "notes_on_the_results": {"notes": ["The mean ε₁ first rises through zero at 1.05 eV, but with an ε₂ of 10 that is too damped to count as a plasmon. The lowest zero that is sharp, or has little loss, is the plasmon at 14.81 eV.", "Up to 8 eV, the mean ε₂ of the transitions between bands has local peaks of 26 at 0.6 eV and 14 at 4.4 eV. It is already over 1 at 0.3 eV, the lowest energy that is looked at, so no onset is given. A clear window, in which it stays under 1 just above the plasmon, is looked for only where the plasmon lies under 5 eV.", "At 633 nm, depending on the polarisation, the reflectance runs from 24 to 27%, a contrast of 3 points.", "Between 0.5 and 5 eV, a small sphere of it in water absorbs with its most prominent peak at 1.48 eV, where its cross-section for each volume is 12 μm² per μm³ and ε is 2.8 + 5.9i for the polarisation that absorbs most. By 5 eV that cross-section has risen further, to 36. The sphere's plasmon needs ε₁ near −3.5 and a small ε₂.", "From 5.15 eV to 5.51 eV, ε₁ is negative for one polarisation and positive for another. But to count as hyperbolic it has to be larger in size than ε₂ in both, and no such range is 0.05 eV wide. Within that stretch it comes nearest at 5.40 eV, where ε is −0.31 + 11i at 35° from a and 0.23 + 11i at 55° from b.", "The order of its spins splits polarisations that the structure makes alike, so its contrast between polarisations and any hyperbolic range may owe something to that order, and aren't given as values.", "The remaining notes are on the crystal's structure and ground state.", "The crystal lies 94 meV per atom above another structure of this formula, a measured one (COD 9008617) in space group Fm-3m.", "The magnetic order is undecided, since the states that were compared may fill their orbitals differently."]}, "run_times": {"this_property": ["r²SCAN+rVV10 single point with independent-particle optics (2 atoms, 3,456 k-points, 29 empty bands, k·p interpolation between the k-points, spin-polarised): 23 min on 4 vCPUs (AMD EPYC)."]}}